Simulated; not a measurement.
{"material": "amorphous In₆₈Sn₂₃Si₉ oxide", "family": "amorphous oxide semiconductors", "design": {"base": "In", "second": "Sn", "second_percent": 23, "third": "Si", "third_percent": 9, "fourth": null, "fourth_percent": 0}, "nominal_atomic_percent": {"In": 25.56, "O": 62.41, "Si": 3.38, "Sn": 8.65}, "method": "One cell of this glass, which learned potentials quenched from the melt and DFT then relaxed. One cell's values scatter about the glass's. Springs kept the hot anions from pairing. So fast a quench leaves more disorder than a real glass has, and the composition may really crystallise or unmix. VASP then calculated the cells in r²SCAN+rVV10 at one k-point, without spin. A cell counts as relaxed if no force is over 0.15 eV/Å. A learned potential proposes how the ions follow a strain or a field, and directions in which it slides are pinned. That can leave one cell's modulus a fifth too high. The moduli are Voigt's averages, an upper bound. Neighbours are counted within 1.32 times the cation's usual distance to its three nearest anions, and their means are over the cations. The mean bond length averages each kind of bond's median. The formation energy is from the elements' crystals and molecules, whose runs had their own cutoff and k-meshes, with no correction. The electrons' responses are plain r²SCAN's. ε∞ is from our DFT code, by perturbation theory on a 3×3×3 mesh, with the cells as VASP had relaxed them. The ions' part of κ is VASP's, with Born charges from a finite field at one k-point. The spectrum is VASP's, of independent electrons on a 3×3×3 mesh, with the empty bands raised by HSE06's shift. Tauc's line is fitted where α is 30,000 to 200,000 per cm, and no gap is given where it ends well below the cells' lowest transitions. The index is at 633 nm, from our DFT code's ε∞, with that spectrum's dispersion.", "check_against_measurements": {"summary": "Against measurements on dense films and bulk glasses of oxides and oxynitrides, this method's mean error, and its root-mean-square error in a change, were: density 1% low and 5% (45 cases); Young's modulus 18% low and 21% (29 cases); index 1% high and 3% (34 cases); dielectric constant κ 3% low and 37% (76 cases); Tauc gap 13% low and 23% (31 cases, and 1 with no value). Over amorphous materials of all sorts, they were 1% high and 2% for 50 bond lengths, and 1% high and 13% for 53 coordination numbers. No formation energy or thermal conductivity was compared. Those cases had ε∞ from VASP's finite field at one k-point, so the index and κ with our DFT code's ε∞ haven't been compared with measurements.", "properties": {"density": {"bar": "met", "least_change_taken_as_resolved": "12%"}, "Young's modulus": {"bar": "missed, with an error in a change of 21% (23% among films), against a bar of 11% and 64% for predicting no change", "least_change_taken_as_resolved": "26%"}, "refractive index": {"bar": "missed, with an error in a change of 4.1% among films, against a bar of 3.5% and 19% for predicting no change", "least_change_taken_as_resolved": "7%"}, "dielectric constant κ": {"bar": "missed, with an error in a change of 37% (45% among films), against a bar of 15% and 90% for predicting no change", "least_change_taken_as_resolved": "57%"}, "mean bond length": {"bar": "missed, with an error in a change of 2.7% among films, against a bar of 2% and 22% for predicting no change", "least_change_taken_as_resolved": "4%"}, "mean coordination number": {"bar": "missed, with an error in a change of 13% (15% among films), against a bar of 10% and 69% for predicting no change", "least_change_taken_as_resolved": "17%"}}}, "atoms_in_the_cell": {"In": 26, "O": 63, "Si": 4, "Sn": 8}, "density_g_per_cm3": 6.262, "youngs_modulus_gpa": 105.292, "mean_coordination": 5.395, "mean_bond_length_angstrom": 2.089, "formation_energy_ev_per_atom": -1.917, "static_dielectric_constant": 14.223, "refractive_index": 2.089, "bulk_modulus_gpa": 109.352, "shear_modulus_gpa": 39.302, "electronic_dielectric_constant": 4.12, "hse06_gap_between_levels_at_gamma_ev": 2.062, "failures": [], "structure_from_the_learned_potential": {"cubic_cell_side_angstrom": 11.042, "positions_angstrom": {"In": [[10.085, 0.605, 9.308], [10.438, 6.752, 11.008], [0.257, 4.035, 9.233], [9.166, 8.68, 7.608], [8.92, 3.571, 6.956], [7.496, 6.322, 5.618], [0.72, 4.31, 2.588], [1.135, 2.964, 6.053], [2.257, 0.776, 3.22], [6.348, 8.35, 2.673], [8.935, 2.36, 0.762], [0.242, 6.148, 5.934], [1.883, 11.042, 7.696], [5.154, 6.293, 8.434], [9.263, 6.832, 2.85], [6.601, 5.427, 0.76], [3.902, 3.907, 2.614], [2.023, 9.699, 10.974], [8.384, 9.254, 10.973], [3.446, 5.435, 5.697], [4.851, 8.418, 10.934], [10.532, 10.503, 1.998], [1.551, 7.542, 8.574], [5.796, 3.232, 5.714], [1.819, 1.762, 10.866], [4.674, 9.975, 8.264]], "O": [[2.182, 2.764, 2.609], [1.568, 3.734, 11.027], [3.631, 6.904, 9.945], [4.818, 1.262, 1.613], [1.192, 9.924, 3.18], [4.089, 5.636, 3.788], [4.46, 8.427, 3.76], [6.72, 10.136, 3.748], [3.797, 2.076, 10.092], [9.777, 0.499, 3.643], [9.625, 8.675, 1.62], [8.22, 5.523, 7.553], [1.128, 5.864, 9.806], [7.275, 6.825, 3.614], [1.7, 2.665, 8.126], [5.202, 6.896, 1.483], [9.966, 2.28, 5.558], [11.003, 0.46, 7.385], [4.121, 0.066, 3.949], [1.429, 0.362, 1.279], [10.78, 7.452, 7.503], [3.759, 0.765, 7.519], [5.221, 2.846, 3.773], [9.564, 6.26, 4.843], [5.081, 9.678, 6.03], [6.595, 1.176, 9.945], [1.161, 0.18, 9.707], [0.02, 9.205, 5.338], [2.143, 6.35, 6.882], [2.555, 5.483, 1.654], [3.949, 10.174, 10.28], [9.357, 0.261, 0.457], [3.092, 8.548, 1.301], [10.844, 4.315, 7.172], [1.363, 1.067, 5.146], [8.417, 1.96, 8.174], [9.466, 5.04, 9.861], [8.864, 10.043, 9.142], [8.901, 10.457, 6.307], [10.447, 2.403, 10.286], [6.536, 11.041, 7.662], [10.912, 6.02, 1.865], [6.759, 5.649, 9.683], [1.255, 4.583, 4.706], [9.887, 3.217, 2.508], [2.653, 9.183, 8.06], [5.894, 2.622, 7.781], [7.595, 1.755, 2.45], [3.906, 4.57, 8.902], [0.499, 8.437, 10.327], [1.665, 7.413, 3.975], [5.525, 5.564, 6.428], [7.491, 8.285, 6.392], [3.636, 3.376, 6.186], [6.56, 9.273, 0.835], [5.689, 8.256, 8.904], [6.939, 1.284, 5.099], [8.323, 6.49, 0.988], [7.18, 3.419, 0.387], [8.733, 7.468, 9.473], [4.688, 4.196, 0.653], [2.606, 9.492, 5.304], [7.764, 3.896, 5.196]], "Si": [[4.108, 9.666, 4.757], [1.327, 8.927, 4.45], [8.289, 5.92, 9.152], [6.892, 1.415, 8.377]], "Sn": [[3.276, 7.117, 2.632], [5.496, 2.307, 0.103], [5.916, 0.966, 3.256], [3.752, 2.695, 8.142], [2.945, 5.167, 10.668], [7.03, 10.245, 5.799], [10.534, 0.159, 5.47], [8.731, 2.334, 3.971]]}}, "structure_relaxed_by_dft": {"cubic_cell_side_angstrom": 11.026, "positions_angstrom": {"In": [[10.063, 0.606, 9.277], [10.42, 6.748, 10.991], [0.253, 4.029, 9.217], [9.16, 8.661, 7.587], [8.914, 3.571, 6.94], [7.482, 6.299, 5.601], [0.731, 4.306, 2.571], [1.143, 2.961, 6.039], [2.257, 0.779, 3.208], [6.344, 8.333, 2.673], [8.919, 2.355, 0.752], [0.254, 6.148, 5.925], [1.884, 11.01, 7.661], [5.138, 6.283, 8.416], [9.248, 6.821, 2.846], [6.587, 5.416, 0.762], [3.905, 3.904, 2.61], [2.028, 9.695, 10.964], [8.364, 9.253, 10.948], [3.433, 5.423, 5.68], [4.846, 8.404, 10.921], [10.513, 10.487, 1.987], [1.566, 7.53, 8.584], [5.789, 3.238, 5.713], [1.796, 1.757, 10.82], [4.676, 9.964, 8.26]], "O": [[2.183, 2.767, 2.631], [1.565, 3.728, 0.01], [3.611, 6.903, 9.933], [4.805, 1.259, 1.616], [1.19, 9.906, 3.169], [4.095, 5.632, 3.782], [4.451, 8.414, 3.763], [6.7, 10.117, 3.745], [3.789, 2.072, 10.075], [9.759, 0.504, 3.632], [9.596, 8.661, 1.623], [8.206, 5.511, 7.535], [1.118, 5.849, 9.799], [7.254, 6.79, 3.6], [1.695, 2.66, 8.126], [5.191, 6.885, 1.479], [9.955, 2.284, 5.546], [10.986, 0.461, 7.368], [4.114, 0.071, 3.957], [1.414, 0.374, 1.274], [10.783, 7.447, 7.494], [3.757, 0.764, 7.5], [5.223, 2.853, 3.77], [9.553, 6.252, 4.836], [5.07, 9.653, 6.035], [6.593, 1.167, 9.941], [1.158, 0.16, 9.675], [0.002, 9.19, 5.325], [2.158, 6.344, 6.89], [2.544, 5.491, 1.65], [3.956, 10.17, 10.271], [9.331, 0.261, 0.452], [3.086, 8.548, 1.31], [10.837, 4.316, 7.155], [1.363, 1.063, 5.135], [8.417, 1.953, 8.16], [9.441, 5.011, 9.846], [8.849, 10.025, 9.116], [8.885, 10.451, 6.295], [10.448, 2.392, 10.273], [6.53, 11.021, 7.656], [10.892, 6.009, 1.86], [6.736, 5.633, 9.666], [1.274, 4.587, 4.701], [9.876, 3.216, 2.501], [2.668, 9.161, 8.037], [5.892, 2.621, 7.778], [7.58, 1.751, 2.442], [3.902, 4.561, 8.894], [0.509, 8.423, 10.326], [1.654, 7.392, 3.981], [5.517, 5.544, 6.415], [7.486, 8.264, 6.364], [3.625, 3.363, 6.176], [6.55, 9.265, 0.838], [5.688, 8.24, 8.896], [6.926, 1.286, 5.101], [8.31, 6.477, 0.986], [7.165, 3.412, 0.391], [8.722, 7.448, 9.459], [4.672, 4.189, 0.646], [2.588, 9.48, 5.304], [7.755, 3.899, 5.172]], "Si": [[4.095, 9.651, 4.762], [1.314, 8.912, 4.443], [8.27, 5.901, 9.139], [6.888, 1.411, 8.369]], "Sn": [[3.271, 7.108, 2.631], [5.481, 2.301, 0.101], [5.906, 0.969, 3.261], [3.746, 2.689, 8.128], [2.937, 5.16, 10.656], [7.016, 10.225, 5.794], [10.512, 0.166, 5.457], [8.719, 2.338, 3.96]]}}, "run_times": ["r²SCAN response to a field in our DFT code, 4 runs (101 to 104 atoms): 27 to 31 s each on one H100."]}